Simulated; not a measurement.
{"formula": "AuAsO4", "space_group": "Cc", "property": "effective masses", "method": {"name": "r²SCAN+rVV10 without spin–orbit coupling or phonons, as the bare bands' conductivity masses, averaged over each edge's carriers at 300 K", "program": "The DFT code and BoltzTraP2 26.3.1"}, "notes": ["A carrier's mass is the harmonic mean over directions.", "The distance to the next band is the least at one k-point, among the states within 0.1 eV of the edge.", "Spin–orbit coupling on its heavy atoms can change the masses markedly.", "Coordinates of k are in the reciprocal axes of the conventional cell.", "The remaining notes are on the crystal's structure and ground state.", "In our tests on compounds of Rh, Ir, Pd, Pt or Au with oxygen or a halogen, the gap in r²SCAN+rVV10 was typically 30 to 50% narrower than HSE06's, which may itself be too wide."], "caution": "Some of these results are doubtful; see the notes after them.", "structure": {"cell": {"a": 5.704, "b": 10.562, "c": 6.196, "beta": 108.62}, "sites": [["Au", "4a", 0, 0.1359, 0], ["As", "4a", 0.0888, 0.3356, 0.6276], ["O", "4a", 0.1032, 0.186, 0.7331], ["O", "4a", 0.1431, 0.3192, 0.3693], ["O", "4a", 0.3508, 0.0771, 0.1499], ["O", "4a", 0.3635, 0.416, 0.7504]], "relaxed_in": "r²SCAN+rVV10", "starting_structure": "a calculated one from the Alexandria database"}, "values": {"electron_mass_mₑ": 2.0, "electron_masses_by_direction_mₑ": {"at 7° from a": 0.73, "at 7° from the normal to the ab plane": 9.8, "along b": 31}, "electron_mass_within_layers_mₑ": 1.4, "electron_density_of_states_mass_mₑ": 6.6, "effective_density_of_conduction_states_at_300_K_per_cm3": 4.3e+20, "conduction_bottom_at": "near k = (0.46, 0, 0.3)", "distance_to_the_next_conduction_band_eV": 0.03, "hole_mass_mₑ": 4.1, "hole_masses_by_direction_mₑ": {"at 12° from c": 2.0, "along b": 7.9, "at 12° from the normal to the bc plane": 9.2}, "hole_mass_within_layers_mₑ": 3.3, "hole_density_of_states_mass_mₑ": 8.5, "effective_density_of_valence_states_at_300_K_per_cm3": 6.3e+20, "valence_top_at": "zone-boundary point k = (0.5, 0.5, −0.5)", "distance_to_the_next_valence_band_eV": 0.09}, "ground_state": {"method": "r²SCAN+rVV10", "program": "dft", "energy_above_hull_meV_per_atom": 102, "magnetic_order": "none"}, "notes_on_the_results": {"notes": ["The remaining notes are on the crystal's structure and ground state.", "The crystal lies 102 meV per atom above another structure of this formula, one from the Materials Project in space group C2/c."], "on_the_method": {"known_error": "We have no test on bands as narrow as its holes', whose masses depend strongly on the functional, and whose real carriers often hop as small polarons."}}, "run_times": {"this_property": ["r²SCAN+rVV10 single point with band energies, 5 runs (12 atoms, 60 k-points): from 9 s (bands at 94 k-points) to 39 s (bands at 320 k-points) on 16 vCPUs, summing to 94 s.", "r²SCAN+rVV10 single point with band energies (12 atoms, 60 k-points, bands at 2 k-points): 22 s on 4 vCPUs (Intel Xeon).", "BoltzTraP2, band interpolation and Boltzmann transport (12 atoms, 6 bands, 610 irreducible k-points): 8 s on 4 vCPUs (AMD EPYC).", "Together these used 27 vCPU-minutes."]}}